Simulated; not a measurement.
{"formula": "Hf4CuInC2", "space_group": "P-6m2", "property": "orbital make-up of the electronic states", "method": {"name": "r²SCAN, with Löwdin's projections of the states", "program": "our DFT code", "known_error": "In our tests on 61 crystals, our DFT code and VASP agreed within 0.05 eV on a centre and 1 point on a share nine times in ten, but another choice of orbitals often changes a share by 10 to 60% of itself, and typically moves a centre by 0.1 eV, or by 0.3 for an early metal's d and 0.7 for a metal's p."}, "notes": ["Our DFT code projects the states on free atoms' orbitals, made orthogonal by Löwdin's method, and our own script averages over energy, so counts and shares are approximate.", "A shell's centre is the mean energy of the middle 80% of its filled states, over all its element's atoms, and its marks are the means around their 10% and 90% points. Its count includes its share of the bonds, so a formally empty shell has one too.", "Energies are from the Fermi level, and states are counted down to −12 eV, or −17 for Hf 5d, In 5s, In 5p and C 2p. A shell may have gaps between its marks, so its centre is a mean and needn't be a level. Weight in a distant band can pull a mark far out, and the centre too.", "Densities of states are of both spins, and are converged to about 5%, except beside narrow peaks and in dips. Those at the Fermi level are averaged over about 0.1 eV, so beside a steep edge they take in its tail.", "The rest of the states lies in shells that aren't named, such as most elements' outer s, or in no orbital, as between the atoms. Most metals' empty p shells aren't projected on, so their neighbours' counts and shares take in part of that weight.", "These states are calculated without spin–orbit coupling, which would split Hf 5d and In 5p."], "values": {"filled_shells": {"Hf 5d": {"electrons_per_atom": 2.9, "centre_eV": -2.83, "lower_mark_eV": null, "upper_mark_eV": -0.6}, "Cu 3d": {"electrons_per_atom": 9.6, "centre_eV": -3.35, "lower_mark_eV": -3.9, "upper_mark_eV": -2.6}, "In 5s": {"electrons_per_atom": 1.1, "centre_eV": -5.5, "lower_mark_eV": -8.2, "upper_mark_eV": -2.2}, "In 5p": {"electrons_per_atom": 2.3, "centre_eV": -2.67, "lower_mark_eV": -6.9, "upper_mark_eV": -0.9}, "C 2p": {"electrons_per_atom": 3.3, "centre_eV": -3.61, "lower_mark_eV": -5.4, "upper_mark_eV": -2.4}}, "states_at_the_fermi_level_per_eV_per_atom": 0.57, "mean_states_per_eV_per_atom_in_ranges_from_the_fermi_level": {"−1.5 to 0 eV": 0.49, "−0.3 to 0 eV": 0.4, "0 to 0.3 eV": 0.64, "0 to 1.5 eV": 0.37}, "shares_at_the_fermi_level_percent": {"Hf 5d": 67, "C 2p": 5, "In 5p": 4, "Cu 3d": 3, "In 5s": 1, "the rest": 19}, "states_at_the_fermi_level_per_eV_per_atom_of_its_element": {"Hf 5d": 0.77, "Cu 3d": 0.15, "In 5s": 0.027, "In 5p": 0.2, "C 2p": 0.12}}, "structure": {"cell": {"a": 3.286, "c": 14.081}, "sites": [["Hf", "2g", 0, 0, 0.3236], ["Hf", "2h", "1/3", "2/3", 0.1443], ["Cu", "1a", 0, 0, 0], ["In", "1d", "1/3", "2/3", 0.5], ["C", "2i", "2/3", "1/3", 0.238]], "relaxed_in": "r²SCAN", "starting_structure": "a calculated one from the Open Quantum Materials Database"}, "ground_state": {"method": "r²SCAN", "program": "our DFT code", "energy_above_hull_meV_per_atom": 105, "magnetic_order": "none"}, "notes_on_the_results": {"notes": ["Part of Hf 5d lies far down, among the s bands, which pull its lower mark down to −7.8 eV, so that isn't given as a value.", "Within 1.5 eV of the Fermi level the density of states, per eV and atom and averaged over about 0.1 eV, is highest (0.68) at +0.20 eV. It stays above half of that from −0.18 to +0.47 eV. Within 1.5 eV of the Fermi level it is lowest (0.25) at +1.05 eV."]}, "run_times": {"this_property": ["Our DFT code, r²SCAN single point with density of states (8 atoms, 432 k-points, 2,645-point k-mesh for the density of states): 74 s on 4 vCPUs (AMD EPYC)."]}}